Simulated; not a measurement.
{"material": "amorphous SiO₂/largely crystalline HfO₂ with an oxide layer of 75% Li and 25% Pr", "family": "dipole layers between amorphous silica and largely crystalline hafnia", "design": {"dopant": "Pr", "codopant": "Li", "share": 75}, "added_cations_1e14_per_cm2": {"Li": 5.44, "Pr": 1.81}, "method": "Learned potentials made this structure. NEP89 quenched the two films, and PET-MAD relaxed them, and then, with every mass set to 25 u, melted the middle of the stack at 5000 K, held it at 3200 K for 4.5 ps, cooled it to 1400 K in 9 ps and then to 100 K, and relaxed it. r²SCAN in our DFT code at 500 eV (PAW, Γ point, dipole correction) then relaxed it for up to 12 steps, towards 0.12 eV/Å. Atoms tagged 0 stayed where the potentials put them, and those tagged 2 moved as one body. The undoped stacks' and crystalline oxides' values were calculated beforehand in our DFT code, with the same PAW files. A threshold shift is the vacuum step of a blank, which is the same stack with a layer of HfO₂, less this stack's. The learned potential is poor for open 4f shells, so it melted La in place of Pr, and only the DFT relaxation tells the two apart. There Pr is trivalent, with its 4f electrons held in the core, so their levels are left out of the gap.", "check_against_measurements": "This method missed its check: for six elements, differences between mean shifts were 0.32 V off, where 0.25 was allowed and predicting no change gives 0.44. That supports a large change's direction, and not its size. The other quantities are unchecked. No measured shift was compared for Li. No measured shift was compared for Pr.", "limits": "There is no silicon channel, gate metal or fixed charge, and the layer was put at the interface by hand. The potentials have no explicit long-range electrostatics. PET-MAD's energies favour large dipoles more than r²SCAN's do, so it probably exaggerates differences between layers. The slab's free faces can set its gap. The melt's height is fixed by an assumed volume for each oxide, which the added thickness mostly repeats.", "note": "This is one small glass. Its step scatters from glass to glass by 0.6 to 1.2 V, depending on the layer, so only the mean of many is a prediction. A state's shares are as our DFT code divides it among the atoms, and another division would give other shares.", "caution": "Some of these results are doubtful; see the notes after them.", "zero_of_the_shifts": "The blank only adds HfO₂ to HfO₂, which should shift nothing, yet its vacuum step lies 0.26 ± 0.05 V from that of the stack with no layer, for an unknown cause. So the zero of these shifts is unsure by about that much, and those from the blank were mostly more negative than the measured ones.", "threshold_shift_of_all_cells_V": {"mean": -0.906, "standard_error": 0.068, "cells": 128, "mean_from_the_stack_with_no_layer": -0.641}, "r2SCAN": {"vacuum_step_hafnia_less_silica_eV": -1.049, "slab_gap_eV": 4.309, "highest_filled_state_shares": {"Si": 0.01, "O": 0.93, "Hf": 0.04, "Li": 0.03, "Pr": 0.0}, "lowest_empty_state_shares": {"Si": 0.0, "O": 0.4, "Hf": 0.6, "Li": 0.0, "Pr": 0.0}, "threshold_shift_V": -0.972, "largest_force_left_eV_per_angstrom": 0.036, "dopants": {"Li": {"effective_coordination_number": 3.09, "oxygen_bond_angstrom": 1.93, "share_of_its_oxygens_on_Si": 0.56, "share_of_its_oxygens_on_Hf": 0.61}, "Pr": {"effective_coordination_number": 5.44, "oxygen_bond_angstrom": 2.382, "share_of_its_oxygens_on_Si": 0.5, "share_of_its_oxygens_on_Hf": 0.58}}, "Si_O_Si_bridges": 41, "oxygens_on_one_Si": 14, "O_O_bonds": 0}, "structure_from_the_learned_potentials": {"cell_angstrom": [10.5, 10.5, 28.0], "elements": "Si O O Si O O Si O O O O O O O O O O O Si Si O Si O O O O Si Si O O Si O O Si Si O Si O Si Si O O O O Si Si O O O O O O O Si Si O O O Si Si Si O O Si O O O Si O O O Si O Hf Hf O Hf O O O Hf O O Hf O O O O O O Hf Hf Hf O O O O Hf O Hf Hf O O Hf Hf O O Hf O Hf Hf O Hf O Hf O Hf O O O O O Hf O O Hf O O O Hf O O O O O O O O O O O Hf O Hf O Li O O Li O Li Li O Li Pr Pr O Li", "tags": "11011001011100100110111101100100010001010000011110010010001101101000101011122212211221222112121122221112122112222112111122112212112121122122111211111111111111", "positions_angstrom": [[4.611, 10.216, 11.651], [3.349, 6.701, 9.902], [6.627, 9.704, 5.513], [0.73, 3.74, 9.868], [8.979, 5.815, 12.094], [6.718, 4.893, 7.707], [4.509, 2.993, 8.42], [5.892, 2.907, 9.256], [7.6, 8.615, 7.805], [0.721, 2.399, 10.821], [5.792, 2.489, 13.721], [4.758, 8.752, 12.31], [5.556, 5.339, 5.37], [1.045, 4.351, 6.031], [4.32, 9.999, 10.039], [8.348, 3.036, 8.37], [1.243, 9.675, 5.644], [7.366, 4.701, 10.331], [2.036, 6.436, 10.842], [0.204, 8.68, 6.421], [5.795, 10.498, 14.686], [9.069, 10.265, 13.231], [4.37, 2.403, 16.944], [0.854, 7.432, 10.324], [4.457, 6.346, 7.49], [5.319, 7.894, 15.252], [0.074, 2.17, 12.35], [7.862, 9.688, 6.59], [9.864, 2.401, 6.334], [1.682, 4.85, 10.555], [4.021, 10.445, 8.53], [7.293, 3.114, 5.922], [2.915, 6.08, 5.397], [8.772, 5.513, 10.502], [3.371, 5.82, 8.552], [4.822, 3.277, 6.841], [7.117, 3.914, 8.951], [9.21, 9.142, 9.935], [1.555, 5.878, 6.286], [6.411, 1.035, 13.537], [3.652, 4.265, 8.97], [3.831, 10.454, 5.409], [1.917, 5.953, 7.868], [3.85, 1.557, 8.619], [6.113, 4.17, 6.368], [6.027, 9.252, 15.718], [6.79, 8.025, 10.36], [8.012, 0.915, 13.891], [10.156, 10.013, 14.356], [1.891, 1.73, 6.262], [5.171, 9.845, 7.548], [9.825, 4.47, 9.915], [8.015, 0.734, 7.079], [0.844, 2.901, 6.767], [9.404, 4.815, 13.363], [9.223, 9.119, 5.912], [2.683, 10.059, 7.694], [0.941, 3.118, 8.38], [0.352, 8.849, 9.654], [8.012, 8.172, 9.337], [2.395, 0.167, 6.208], [2.392, 6.526, 12.399], [7.579, 7.534, 18.768], [8.362, 2.306, 6.9], [8.145, 9.007, 12.841], [4.749, 7.971, 5.491], [0.517, 7.113, 6.029], [4.431, 6.442, 5.875], [1.076, 10.11, 10.227], [0.293, 8.938, 8.028], [8.756, 6.711, 9.419], [5.069, 9.499, 5.949], [1.21, 2.135, 13.428], [5.967, 2.364, 18.427], [6.521, 7.882, 12.328], [3.526, 9.365, 20.811], [4.643, 7.616, 21.099], [6.008, 0.613, 22.572], [6.077, 0.429, 12.046], [3.524, 5.87, 20.811], [4.641, 0.615, 21.097], [3.468, 0.68, 12.222], [7.26, 4.048, 17.959], [7.307, 9.359, 22.2], [3.526, 2.367, 20.809], [10.009, 4.185, 19.016], [8.776, 5.862, 20.811], [6.052, 2.359, 20.613], [8.451, 0.609, 22.622], [9.721, 0.774, 12.074], [0.847, 5.711, 18.526], [2.058, 9.363, 22.204], [2.097, 5.983, 14.262], [3.202, 4.117, 22.623], [1.846, 0.921, 18.237], [4.834, 4.216, 18.91], [8.451, 4.108, 22.621], [4.641, 4.118, 21.097], [8.456, 7.611, 22.628], [7.303, 2.358, 22.198], [3.572, 0.42, 17.36], [2.64, 9.027, 17.811], [10.414, 7.589, 18.924], [2.055, 2.365, 22.199], [8.809, 7.654, 17.29], [0.759, 4.116, 22.573], [8.778, 9.359, 20.81], [0.841, 9.533, 18.532], [4.973, 5.776, 16.764], [9.895, 7.611, 21.103], [9.891, 4.11, 21.098], [0.806, 9.354, 20.62], [7.306, 5.86, 22.2], [9.889, 2.751, 16.785], [3.884, 7.623, 16.885], [3.207, 7.618, 22.63], [0.461, 2.413, 18.493], [2.566, 6.168, 17.658], [5.095, 9.508, 17.048], [4.79, 0.783, 19.011], [6.054, 9.357, 20.616], [6.014, 7.611, 22.573], [3.593, 4.331, 17.171], [6.34, 6.17, 13.145], [6.009, 4.114, 22.571], [2.055, 5.866, 22.203], [9.979, 0.613, 18.943], [0.802, 2.359, 20.615], [3.011, 4.435, 15.165], [8.7, 4.445, 16.596], [6.054, 5.861, 20.615], [9.539, 3.383, 12.603], [0.804, 5.859, 20.617], [10.058, 5.922, 16.952], [7.58, 9.032, 16.184], [3.202, 0.617, 22.622], [8.775, 2.358, 20.807], [10.19, 9.199, 16.961], [0.764, 7.61, 22.578], [0.76, 0.615, 22.573], [2.8, 0.337, 15.552], [6.263, 5.953, 18.418], [4.858, 7.42, 18.81], [9.892, 0.61, 21.098], [8.349, 4.514, 14.58], [6.255, 6.285, 15.086], [7.174, 1.296, 17.408], [2.462, 7.548, 15.333], [1.428, 9.485, 15.025], [1.888, 3.815, 18.133], [6.498, 4.276, 13.238], [9.921, 0.526, 10.235], [0.231, 5.411, 14.05], [2.144, 0.825, 10.923], [3.35, 2.001, 14.175], [8.959, 0.604, 16.23], [7.545, 6.199, 16.604], [6.132, 9.041, 18.787]]}, "structure_after_r2SCAN": {"cell_angstrom": [10.5, 10.5, 28.0], "elements": "Si O O Si O O Si O O O O O O O O O O O Si Si O Si O O O O Si Si O O Si O O Si Si O Si O Si Si O O O O Si Si O O O O O O O Si Si O O O Si Si Si O O Si O O O Si O O O Si O Hf Hf O Hf O O O Hf O O Hf O O O O O O Hf Hf Hf O O O O Hf O Hf Hf O O Hf Hf O O Hf O Hf Hf O Hf O Hf O Hf O O O O O Hf O O Hf O O O Hf O O O O O O O O O O O Hf O Hf O Li O O Li O Li Li O Li Pr Pr O Li", "tags": "11011001011100100110111101100100010001010000011110010010001101101000101011122212211221222112121122221112122112222112111122112212112121122122111211111111111111", "positions_angstrom": [[4.417, 10.501, 11.633], [3.319, 6.732, 9.884], [6.627, 9.704, 5.513], [0.644, 3.85, 9.812], [8.746, 6.056, 12.032], [6.718, 4.893, 7.707], [4.509, 2.993, 8.42], [5.897, 2.9, 9.239], [7.6, 8.615, 7.805], [0.494, 2.554, 10.798], [5.484, 2.947, 13.518], [4.602, 9.086, 12.384], [5.556, 5.339, 5.37], [1.045, 4.351, 6.031], [4.219, 10.047, 10.058], [8.348, 3.036, 8.37], [1.243, 9.675, 5.644], [7.33, 4.706, 10.325], [1.97, 6.509, 10.78], [0.204, 8.68, 6.421], [5.334, 11.061, 14.563], [8.746, 10.652, 13.243], [3.838, 2.975, 16.821], [0.786, 7.503, 10.276], [4.457, 6.346, 7.49], [4.797, 8.453, 15.2], [-0.179, 2.442, 12.32], [7.862, 9.688, 6.59], [9.864, 2.401, 6.334], [1.643, 4.91, 10.523], [4.021, 10.445, 8.53], [7.293, 3.114, 5.922], [2.915, 6.08, 5.397], [8.667, 5.622, 10.465], [3.371, 5.82, 8.552], [4.822, 3.277, 6.841], [7.117, 3.914, 8.951], [9.142, 9.217, 9.928], [1.555, 5.878, 6.286], [6.084, 1.479, 13.398], [3.652, 4.265, 8.97], [3.831, 10.454, 5.409], [1.917, 5.953, 7.868], [3.85, 1.557, 8.619], [6.113, 4.17, 6.368], [5.496, 9.826, 15.626], [6.676, 8.217, 10.347], [7.661, 1.321, 13.825], [9.802, 10.511, 14.404], [1.891, 1.73, 6.262], [5.171, 9.845, 7.548], [9.79, 4.677, 9.825], [8.015, 0.734, 7.079], [0.844, 2.901, 6.767], [9.108, 5.099, 13.349], [9.223, 9.119, 5.912], [2.683, 10.059, 7.694], [0.941, 3.118, 8.38], [0.279, 8.934, 9.648], [7.925, 8.267, 9.356], [2.395, 0.167, 6.208], [2.267, 6.674, 12.34], [6.992, 8.129, 18.632], [8.362, 2.306, 6.9], [7.894, 9.352, 12.86], [4.749, 7.971, 5.491], [0.517, 7.113, 6.029], [4.431, 6.442, 5.875], [0.947, 10.219, 10.241], [0.293, 8.938, 8.028], [8.601, 6.798, 9.386], [5.069, 9.499, 5.949], [0.964, 2.439, 13.383], [5.41, 2.952, 18.301], [6.335, 8.182, 12.306], [2.925, 9.98, 20.688], [4.043, 8.232, 20.977], [5.408, 1.229, 22.449], [5.86, 0.788, 11.933], [2.924, 6.486, 20.689], [4.04, 1.231, 20.974], [3.275, 1.002, 12.135], [6.697, 4.64, 17.925], [6.706, 9.974, 22.078], [2.925, 2.983, 20.687], [9.408, 4.8, 18.857], [8.176, 6.478, 20.689], [5.452, 2.975, 20.491], [7.85, 1.225, 22.5], [9.433, 1.066, 12.039], [0.288, 6.319, 18.405], [1.457, 9.979, 22.082], [1.73, 6.42, 14.19], [2.601, 4.733, 22.501], [1.241, 1.513, 18.012], [4.249, 4.806, 18.802], [7.85, 4.723, 22.499], [4.04, 4.734, 20.975], [7.855, 8.227, 22.506], [6.702, 2.974, 22.075], [3.027, 0.991, 17.259], [2.07, 9.617, 17.695], [9.825, 8.178, 18.818], [1.455, 2.981, 22.077], [8.244, 8.218, 17.169], [0.159, 4.732, 22.451], [8.177, 9.974, 20.688], [0.27, 10.132, 18.421], [4.414, 6.354, 16.672], [9.294, 8.226, 20.98], [9.29, 4.726, 20.976], [0.206, 9.97, 20.498], [6.705, 6.476, 22.078], [9.362, 3.286, 16.674], [3.329, 8.218, 16.774], [2.606, 8.234, 22.508], [-0.091, 3.009, 18.379], [1.995, 6.746, 17.503], [4.579, 10.106, 16.957], [4.215, 1.385, 18.904], [5.453, 9.973, 20.494], [5.413, 8.227, 22.451], [3.037, 4.897, 17.092], [6.066, 6.547, 13.217], [5.409, 4.73, 22.449], [1.454, 6.482, 22.081], [9.404, 1.222, 18.826], [0.202, 2.975, 20.493], [2.616, 4.874, 15.059], [8.189, 4.991, 16.589], [5.453, 6.477, 20.493], [9.3, 3.667, 12.59], [0.203, 6.475, 20.495], [9.524, 6.506, 16.829], [7.054, 9.613, 16.068], [2.601, 1.233, 22.499], [8.174, 2.974, 20.685], [9.59, 9.78, 16.91], [0.163, 8.226, 22.456], [0.159, 1.231, 22.45], [2.472, 0.819, 15.402], [5.692, 6.536, 18.31], [4.274, 8.013, 18.704], [9.291, 1.226, 20.976], [8.006, 4.864, 14.528], [5.659, 6.809, 15.066], [6.602, 1.917, 17.252], [1.992, 8.066, 15.172], [1.12, 10.02, 14.818], [1.327, 4.42, 18.059], [6.245, 4.694, 13.314], [9.776, 0.601, 10.271], [-0.096, 5.768, 14.016], [1.923, 1.04, 10.885], [3.118, 2.476, 14.071], [8.455, 1.159, 16.174], [7.01, 6.722, 16.49], [5.556, 9.602, 18.676]]}, "notes_on_the_results": {"known_limit": "Where our DFT code holds a lanthanide's 4f shell in the core, it uses pslibrary's PAW files with an added f projector. That projector was set by agreement with VASP, so a repeat in VASP isn't wholly independent. "}, "run_times": ["melt and quench of 2 cells with the learned potential PET-MAD, 64 runs (158 atoms): 2,025 to 6,160 s each on 4 vCPUs (AMD EPYC, Intel Xeon).", "r²SCAN relaxation in our DFT code, 128 runs (158 atoms): 114 to 981 s each on 16 vCPUs (AMD EPYC, Intel Xeon).", "HSE06 single point in our DFT code, 4 runs (158 atoms): 711 to 928 s each on 16 vCPUs (Intel Xeon)."]}